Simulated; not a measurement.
{"formula": "Ca5Pd6P6", "space_group": "Pmma", "property": "plasma frequency and Fermi velocity", "method": {"name": "r²SCAN", "program": "The DFT code and BoltzTraP2 26.3.1", "known_error": "In our tests on 28 metals, its plasma frequencies missed the measured ones by 13% in the median and were mostly too high, most of all in the magnets Fe and FeSn, at 1.7 and 2.6 times the measured."}, "notes": ["BoltzTraP2 interpolated the bands from 2904 irreducible k-points. The sums over the Fermi surface are at 300 K, without spin–orbit coupling. The plasma frequency is Drude's, unscreened. All electrons are taken to have one mean free path λ, which isn't calculated. Correlations that make electrons heavier are left out."], "values": {"plasma_frequency_eV": 3.16, "rms_fermi_velocity_1e5_m_per_s": 4.8, "resistivity_times_mean_free_path_1e-16_ohm_m2": 26.3, "lowest_plasma_frequency_eV": 1.84, "highest_plasma_frequency_eV": 4.32, "resistivity_times_mean_free_path_along_best_axis_1e-16_ohm_m2": 14.6, "resistivity_times_mean_free_path_along_worst_axis_1e-16_ohm_m2": 59.5}, "structure": {"cell": {"a": 8.209, "b": 4.085, "c": 19.091}, "sites": [["Ca", "2a", 0, 0, 0], ["Ca", "4i", 0.0011, 0, 0.3702], ["Ca", "4j", 0.0075, 0.5, 0.1821], ["Pd", "2d", 0, 0.5, 0.5], ["Pd", "2e", 0.25, 0, 0.1211], ["Pd", "2e", 0.25, 0, 0.5012], ["Pd", "2f", 0.25, 0.5, 0.3064], ["Pd", "2f", 0.25, 0.5, 0.6987], ["Pd", "2f", 0.25, 0.5, 0.9328], ["P", "2e", 0.25, 0, 0.2455], ["P", "2e", 0.25, 0, 0.7577], ["P", "2e", 0.25, 0, 0.8736], ["P", "2f", 0.25, 0.5, 0.0582], ["P", "2f", 0.25, 0.5, 0.4278], ["P", "2f", 0.25, 0.5, 0.5753]], "relaxed_in": "r²SCAN", "starting_structure": "a calculated one from the Materials Project"}, "ground_state": {"method": "r²SCAN", "program": "dft", "energy_above_hull_meV_per_atom": 1, "magnetic_order": "none"}, "notes_on_the_results": {"notes": ["The plasma frequency is 4.32 eV along b, 2.82 along c and 1.84 along a, with a root mean square of 3.16. On their own k-mesh, these sums have 0.31 states per eV and atom at the Fermi level.", "The resistivity times λ is 14.6 × 10⁻¹⁶ Ω m² along b, 34.8 along c and 59.5 along a, with a harmonic mean of 26.3."]}, "run_times": {"this_property": ["r²SCAN single point with band energies, 18 runs (34 atoms, 80 k-points): from 39 s (bands at 33 k-points) to 3.9 min (bands at 484 k-points) on 16 vCPUs (AMD EPYC), summing to 39 min.", "BoltzTraP2, band interpolation and Boltzmann transport, 6 runs (34 atoms): from 3 s (11 bands, 33 irreducible k-points) to 58 s (12 bands, 2,904 irreducible k-points) on 4 vCPUs (AMD EPYC), summing to 86 s.", "Together these used 10 vCPU-hours."]}}